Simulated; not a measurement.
{"formula": "Ba2Rh3O8", "space_group": "C2/m", "property": "electric field gradients and quadrupole couplings", "method": {"name": "r²SCAN", "program": "dft", "known_error": "In our tests on 74 crystals, none a known magnet or with a U, 83 quadrupole couplings lay typically 10% from the measured ones, but small ones can be far off, and in four salts with nearly degenerate d orbitals Fe's Mössbauer splittings were mostly 1.6 to 3 times too large."}, "notes": ["The gradients are for atoms at rest. Vzz is the tensor's principal value of largest size. A coupling is the size of eQVzz/h, for the isotope's tabulated quadrupole moment Q (Stone, IAEA, INDC(NDS)-0833, 2021). A site's number counts its element's sites in the structure's order.", "The remaining notes are on the crystal's structure and ground state.", "r²SCAN can choose the wrong magnetic order, or give one to a crystal that really has none."], "caution": "Some of these results are doubtful; see the notes after them.", "values": {"sites": {"Ba": {"Vzz_1e21_V_per_m2": -14.7, "asymmetry": 0.65, "isotope": "137Ba", "quadrupole_coupling_size_MHz": 84.1, "highest_NQR_line_MHz": 44.9}, "Rh1": {"Vzz_1e21_V_per_m2": -5.5, "asymmetry": 0.53}, "Rh2": {"Vzz_1e21_V_per_m2": -9.02, "asymmetry": 0.7}, "O1": {"Vzz_1e21_V_per_m2": -5.08, "asymmetry": 0.11, "Vzz_axis": "at 65° to its shortest bond (to Rh)", "isotope": "17O", "quadrupole_coupling_size_MHz": 3.15, "highest_NQR_line_MHz": 0.942}, "O2": {"Vzz_1e21_V_per_m2": 6.82, "asymmetry": 0.76, "Vzz_axis": "at 33° to its shortest bond (to Rh)", "isotope": "17O", "quadrupole_coupling_size_MHz": 4.22, "highest_NQR_line_MHz": 1.16}, "O3": {"Vzz_1e21_V_per_m2": -6.34, "asymmetry": 0.9, "isotope": "17O", "quadrupole_coupling_size_MHz": 3.93, "highest_NQR_line_MHz": 1.06}}}, "structure": {"cell": {"a": 12.076, "b": 6.296, "c": 5.367, "beta": 109.91}, "sites": [["Ba", "4i", 0.2809, 0, 0.8238], ["Rh", "2a", 0, 0, 0], ["Rh", "4h", 0, 0.2542, 0.5], ["O", "4i", 0.0893, 0, 0.4026], ["O", "4i", 0.4019, 0, 0.52], ["O", "8j", 0.0894, 0.2164, 0.8808]], "relaxed_in": "r²SCAN", "starting_structure": "a calculated one from the Alexandria database"}, "ground_state": {"method": "r²SCAN", "program": "dft", "energy_above_hull_meV_per_atom": 40, "magnetic_order": "antiferromagnetic"}, "notes_on_the_results": {"notes": ["By Löwdin's projections, O1's p orbital along the axis of Vzz holds 1.70 electrons, and the two across it 1.60 each on average; O2's p orbital along the axis of Vzz holds 1.51 electrons, and the two across it 1.66 each on average; O3's p orbital along the axis of Vzz holds 1.72 electrons, and the two across it 1.58 each on average. These counts move charge from anions to cations, so they compare only between sites with like neighbours, and to about 0.03 electron. In our tests an imbalance of under 0.2 electron followed the gradient poorly.", "The gradients are those of the magnetic state, whose order, uneven filling of the orbitals or slight distortion can give a site a gradient or an asymmetry that the structure's symmetry forbids. Where it makes a site's atoms differ, the largest is given. Vzz runs from −6.34 to +6.23 at O3. An NQR line leaves out the hyperfine field of that order, which would split it.", "Where the asymmetry is near 1, Vzz's sign and axis say little.", "The remaining notes are on the crystal's structure and ground state.", "In its magnetic order, a distortion strains the crystal by up to 1.9% and shifts atoms by up to 0.09 Å, which is averaged out in the structure that is given.", "Without a U, the gap in r²SCAN of a compound with moments on an open d shell can be several times too narrow.", "The ground state leaves out spin–orbit coupling, which is strong on Rh, and can change or remove the moments, and with them the order and any gap."]}, "run_times": {"this_property": ["r²SCAN single point with electric field gradients (26 atoms, 120 k-points, spin-polarised): 56 s on 16 vCPUs (AMD EPYC).", "r²SCAN single point (26 atoms, 120 k-points, spin-polarised): 53 s on 16 vCPUs (AMD EPYC).", "Together these used 29 vCPU-minutes."]}}